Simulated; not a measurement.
{"layers_of": "SiH", "formula": "SiH", "series": "Only the coverage changes.", "face": "Mo₃Si(110)", "about": "Part of a network of reactions for the thermal atomic layer deposition of Mo3Si on itself. The slab was cut from the crystal at rev-vdW-DF2's lattice (a = 4.891 Å), and is 6.7 Å thick, with its lowest 44% of atoms held and Si outermost. In rev-vdW-DF2 it had the lowest surface energy of 15 endings of 5 low-index faces that aren't polar, each in its smallest cell, at chemical potentials midway between those of the film's equilibria with its two neighbouring solids. In rev-vdW-DF2's tests of this slab with Cl, CO and an adatom, a finer k-mesh than the energies' moved an energy of adsorption by up to 0.008 eV (0.5%), a wider cell (where the site was the same) by 0.005 eV (0.3%), and more held layers by 0.05 eV (3.1%), where the percentages are of those energies' mean size.", "method": "Plane-wave PAW DFT in our DFT code. rev-vdW-DF2 made the structures and vibrations, from starts that learned potentials proposed, and r²SCAN+rVV10, optB88-vdW and RPBE are single points on those structures. optB88-vdW is close kin to rev-vdW-DF2, so their agreement shows little. RPBE has no dispersion, so it binds large fragments too weakly, to the slab and to each other. A star marks what is adsorbed. Energies are electronic, with no zero-point energy unless they say so. PET-MAD ran with D3 dispersion. The slab is Mo48Si24, with its lowest 32 atoms held, in a cell of 1.35 nm² by 25 Å, with a dipole correction. Its k-mesh is 2×2 shifted for structures and 3×3 shifted for energies, which are extrapolated from a Gaussian smearing of 0.2 eV. Each energy had a search for lower electronic states. rev-vdW-DF2's also tested for a magnet, and the other methods have spin only where it found one. Each layer is the lowest that was found with every copy whole and touching the slab, and with no atom of the slab over about 1.8 Å from its site. It has to repeat with the cell, so an order that doesn't fit is missed. Copies may not come within bonding distance, of about 1.25 single bonds, except by metal, Si or B atoms, or as bare P. Nothing here tests a layer against breaking up, or against a compound of the film.", "known_errors": ["Against 9 binding energies of H, O and small molecules on Ru, Rh and Ir, derived from measurements, the mean absolute error was 0.33 eV (29% of the mean size) in rev-vdW-DF2, 0.49 (43%) in r²SCAN+rVV10, 0.33 (29%) in optB88-vdW and 0.29 (25%) in RPBE. In rev-vdW-DF2, all of them were too strong. RPBE's error is mostly that of NH₃ and two alkanes, which it binds too weakly or not at all. In rev-vdW-DF2, 7 differences between them of over 0.2 eV (0.61 on average) were 25% off, and 100% had the right sign. So rev-vdW-DF2 missed our pass mark (0.2 eV and 25%, with differences under 50% off and 85% right in sign). Trends between faces are barely tested. No measured case had a halogen, a precursor or a large ligand, or was on Mo or a compound.", "Against the 7 densest layers seen in vacuum on Ru and Rh, the mean absolute error was 0.10 of a layer (17% of the mean size) in rev-vdW-DF2, 0.14 (23%) in r²SCAN+rVV10, 0.10 (17%) in optB88-vdW and 0.08 (14%) in RPBE. Ours end where one more molecule binds by under 30 kT, partly at assumed temperatures, and Cl's and Br's were 56% and 31% too dense in rev-vdW-DF2, though slow sticking may limit the measured ones. Against 2 measured falls of binding with coverage on Ru, the mean absolute error was 0.18 eV (41% of the mean size) in rev-vdW-DF2, 0.15 (34%) in r²SCAN+rVV10, 0.18 (40%) in optB88-vdW and 0.07 (16%) in RPBE. So rev-vdW-DF2 met our pass mark (20% in the layers, and 0.2 eV and 50% in the falls). No measured case was of a large ligand, or on Mo or a compound.", "For 42 random fragments and faces, a search twice as long from another seed differed by 0.010 eV a copy on average over 216 counts (4% of their mean change with coverage), and 0.24 at worst, where no atom of the slab had moved by over 0.8 Å. Where one had, it was 0.037 eV a copy on average over 69 counts (11% of their mean change with coverage), and 0.23 at worst.", "In 54 random cases with no spin in the narrower cells, VASP's r²SCAN+rVV10 gave the changes in a copy's mean energy with coverage within 0.011 eV of this program's on average (2.4% of their mean size), and 0.05 eV at worst."], "search": "At each count the learned potential PET-MAD began 64 to 112 relaxations, of ordered and random arrangements and of changes to the lowest. Another learned potential also ranked the lowest, with short anneals. DFT relaxed up to 5 of each count, and a lower one may exist.", "reaction": "SiH4(g) → SiH* + 1.5 H2(g)", "how_to_read": "A further copy's energy is the mean for those added since the row before. Structures have z from the clean slab's highest atom. Distances between copies leave out H. Only the last listed copy vibrates, with everything else still, and it needn't be a typical one.", "clean_face_in_rev-vdW-DF2": {"sides_Å": [[11.98, 0.0], [-3.99, 11.3]], "repeats_of_its_smallest_cell": 4, "work_function_eV": 4.7, "highest_atoms_Å": "Mo 9.42 0.62 -2.37; Mo 5.43 3.44 -2.37; Mo -2.56 9.09 -2.37; Mo 1.44 6.27 -2.37; Mo 6.55 0.79 -2.37; Mo 2.56 3.61 -2.37; Mo 6.55 9.26 -2.37; Mo -1.44 6.44 -2.37; Mo 3.99 7.77 -1.53; Mo 0.00 10.59 -1.53; Mo 7.99 4.94 -1.53; Mo 0.00 2.12 -1.53; Mo 2.00 9.18 -1.52; Mo 2.00 0.71 -1.53; Mo 5.99 6.35 -1.53; Mo 9.98 3.53 -1.53; Mo 4.45 10.52 -0.58; Mo 4.45 2.05 -0.58; Mo 8.44 7.70 -0.58; Mo 0.45 4.88 -0.58; Mo 7.53 2.18 -0.58; Mo 3.54 5.01 -0.58; Mo 7.53 10.66 -0.58; Mo -0.45 7.83 -0.58; Si 6.04 0.06 0.00; Si 2.04 2.89 0.00; Si 6.04 8.54 0.00; Si -1.95 5.71 0.00; Si 1.95 7.00 0.00; Si -2.04 9.82 0.00; Si 5.94 4.17 0.00; Si 9.94 1.35 0.00"}, "layers": [{"copies": 1, "per_nm²": 0.7, "each_further_copy_eV": {"rev-vdW-DF2": -0.68, "r²SCAN+rVV10": -0.7, "optB88-vdW": -0.55, "RPBE": -0.39, "range": "0.31 eV, 53% of their mean size (0.15 eV without RPBE)", "signs": "agree"}, "in_rev-vdW-DF2": {"copies_by_their_bonds": {"Si to 2 Mo and 2 Si": 1}, "bonds_to_the_slab_Å": {"Si–Mo": "2.51 to 2.52", "Si–Si": "2.47"}, "mean_bader_charge_e": -0.15, "work_function_eV": 4.67, "largest_move_of_a_slab_atom_Å": 0.11, "the_last_copy's_wavenumbers_cm-1": "184 196 344 444 475 2123", "structure_Å": "Si 7.99 9.18 1.34; H 7.99 9.18 2.84"}}, {"copies": 4, "per_nm²": 3.0, "each_further_copy_eV": {"rev-vdW-DF2": -0.85, "r²SCAN+rVV10": -0.89, "optB88-vdW": -0.7, "RPBE": -0.57, "range": "0.32 eV, 43% of their mean size (0.19 eV without RPBE)", "signs": "agree"}, "mean_of_all_copies_eV": {"rev-vdW-DF2": -0.81, "r²SCAN+rVV10": -0.84, "optB88-vdW": -0.66, "RPBE": -0.52}, "in_rev-vdW-DF2": {"copies_by_their_bonds": {"Si to 2 Mo and 2 Si": 4}, "bonds_to_the_slab_Å": {"Si–Mo": "2.48 to 2.59", "Si–Si": "2.49 to 2.57"}, "to_the_nearest_other_copy_Å": "2.59", "contacts_of_bonding_length_between_copies": {"Si–Si": 2}, "mean_bader_charge_e": -0.13, "work_function_eV": 4.5, "largest_move_of_a_slab_atom_Å": 0.17, "the_last_copy's_wavenumbers_cm-1": "178 237 322 454 532 2101", "structure_Å": "Si 4.04 3.48 1.41; H 4.32 3.54 2.88; Si 7.94 9.23 1.41; H 7.66 9.17 2.88; Si 1.92 4.96 1.41; H 1.87 5.24 2.88; Si -1.92 7.75 1.41; H -1.87 7.47 2.88"}}, {"copies": 8, "per_nm²": 5.9, "each_further_copy_eV": {"rev-vdW-DF2": -0.51, "r²SCAN+rVV10": -0.53, "optB88-vdW": -0.34, "RPBE": -0.17, "range": "0.36 eV, 93% of their mean size (0.19 eV without RPBE)", "signs": "agree"}, "mean_of_all_copies_eV": {"rev-vdW-DF2": -0.66, "r²SCAN+rVV10": -0.69, "optB88-vdW": -0.5, "RPBE": -0.35}, "in_rev-vdW-DF2": {"copies_by_their_bonds": {"Si to 2 Mo and 2 Si": 7, "Si to 3 Mo and 2 Si": 1}, "bonds_to_the_slab_Å": {"Si–Mo": "2.44 to 3.12", "Si–Si": "2.46 to 2.72"}, "to_the_nearest_other_copy_Å": "2.45 to 2.54", "contacts_of_bonding_length_between_copies": {"Si–Si": 5}, "mean_bader_charge_e": -0.09, "work_function_eV": 4.36, "largest_move_of_a_slab_atom_Å": 0.28, "the_last_copy_is_bonded": "Si to 2 Mo and 2 Si", "the_last_copy's_wavenumbers_cm-1": "163 289 332 461 656 2120", "structure_Å": "Si 7.97 9.39 1.42; H 7.64 9.32 2.88; Si 7.99 0.66 1.43; H 8.27 0.65 2.90; Si 2.12 4.83 1.41; H 2.18 4.53 2.88; Si 5.02 6.49 1.00; H 5.96 6.18 2.14; Si 0.12 6.29 1.43; H -0.10 6.28 2.91; Si 3.81 8.61 1.19; H 3.46 9.00 2.62; Si 5.89 2.08 1.42; H 5.82 2.43 2.88; Si -2.02 7.93 1.45; H -1.96 7.74 2.93"}}, {"copies": 12, "per_nm²": 8.9, "each_further_copy_eV": {"rev-vdW-DF2": -0.14, "r²SCAN+rVV10": -0.13, "optB88-vdW": -0.02, "RPBE": 0.29, "range": "0.43 eV, 297% of their mean size (0.12 eV without RPBE)", "signs": "differ, but only by RPBE's"}, "mean_of_all_copies_eV": {"rev-vdW-DF2": -0.49, "r²SCAN+rVV10": -0.5, "optB88-vdW": -0.34, "RPBE": -0.13}, "in_rev-vdW-DF2": {"copies_by_their_bonds": {"Si to 2 Mo and 2 Si": 5, "Si to 1 Mo and 1 Si": 5, "Si to 3 Mo and 2 Si": 2}, "bonds_to_the_slab_Å": {"Si–Mo": "2.40 to 3.09", "Si–Si": "2.29 to 2.90"}, "to_the_nearest_other_copy_Å": "2.33 to 3.20", "contacts_of_bonding_length_between_copies": {"Si–Si": 9}, "mean_bader_charge_e": -0.04, "work_function_eV": 4.38, "largest_move_of_a_slab_atom_Å": 0.22, "the_last_copy_is_bonded": "Si to 2 Mo and 2 Si", "the_last_copy's_wavenumbers_cm-1": "176 261 333 466 600 2104", "structure_Å": "Si 5.81 2.04 1.45; H 5.80 2.48 2.89; Si -3.86 9.31 1.49; H -4.37 9.26 2.90; Si 4.40 8.98 1.64; H 5.01 9.27 2.99; Si -1.90 7.97 1.46; H -1.62 7.55 2.87; Si 0.61 2.91 1.80; H 1.28 3.32 3.10; Si 8.59 4.04 1.08; H 7.82 4.75 2.17; Si 3.28 6.85 1.75; H 2.96 6.32 3.12; Si 11.49 0.84 1.66; H 10.91 0.43 2.99; Si 5.44 6.33 0.95; H 6.26 6.19 2.20; Si -1.15 4.44 1.76; H -1.05 5.29 3.00; Si 0.96 9.22 0.76; H 1.21 9.47 2.22; Si 7.90 0.64 1.47; H 8.19 0.68 2.94"}}, {"copies": 16, "per_nm²": 11.8, "each_further_copy_eV": {"rev-vdW-DF2": -0.19, "r²SCAN+rVV10": -0.08, "optB88-vdW": -0.11, "RPBE": 0.17, "range": "0.36 eV, 262% of their mean size (0.11 eV without RPBE)", "signs": "differ, but only by RPBE's"}, "mean_of_all_copies_eV": {"rev-vdW-DF2": -0.41, "r²SCAN+rVV10": -0.4, "optB88-vdW": -0.28, "RPBE": -0.06}, "in_rev-vdW-DF2": {"copies_by_their_bonds": {"Si to 1 Mo and 1 Si": 7, "Si to 2 Mo and 2 Si": 5, "Si to 1 Si": 2, "no bond to the slab": 1, "Si to 3 Mo and 2 Si": 1}, "bonds_to_the_slab_Å": {"Si–Mo": "2.50 to 3.06", "Si–Si": "2.36 to 2.93"}, "to_the_nearest_other_copy_Å": "2.31 to 2.48", "contacts_of_bonding_length_between_copies": {"Si–Si": 20}, "mean_bader_charge_e": -0.03, "work_function_eV": 4.62, "largest_move_of_a_slab_atom_Å": 0.31, "the_last_copy_is_bonded": "Si to 1 Mo and 1 Si", "the_last_copy's_wavenumbers_cm-1": "183 270 339 445 586 2055", "structure_Å": "Si 0.54 2.90 1.80; H 1.17 3.35 3.10; Si 2.71 7.97 2.61; H 2.83 7.99 4.11; Si 5.29 6.36 0.99; H 6.20 6.07 2.15; Si -1.18 4.44 1.75; H -1.02 5.25 3.01; Si 3.61 1.22 1.92; H 3.36 2.16 3.07; Si 0.64 8.83 1.86; H -0.11 8.67 3.17; Si 4.50 9.24 1.77; H 5.31 9.65 2.97; Si 5.95 2.26 1.62; H 6.00 3.11 2.85; Si -2.01 7.79 1.54; H -2.03 7.24 2.94; Si 11.79 0.64 1.87; H 10.85 0.49 3.03; Si 8.57 4.03 1.06; H 7.82 4.79 2.12; Si 1.42 11.09 2.51; H 1.78 10.81 3.95; Si -2.14 10.81 2.39; H -1.71 10.44 3.79; Si 7.73 0.52 1.65; H 8.50 0.84 2.90; Si 8.02 9.23 1.61; H 7.28 8.90 2.88; Si 3.09 5.78 1.82; H 2.90 4.82 2.97"}}, {"copies": 18, "per_nm²": 13.3, "each_further_copy_eV": {"rev-vdW-DF2": 0.44, "r²SCAN+rVV10": 0.54, "optB88-vdW": 0.67, "RPBE": 0.85, "range": "0.41 eV, 66% of their mean size (0.23 eV without RPBE)", "signs": "agree"}, "mean_of_all_copies_eV": {"rev-vdW-DF2": -0.32, "r²SCAN+rVV10": -0.29, "optB88-vdW": -0.18, "RPBE": 0.04}, "in_rev-vdW-DF2": {"copies_by_their_bonds": {"Si to 1 Mo and 1 Si": 5, "Si to 2 Mo and 2 Si": 5, "Si to 1 Si": 4, "Si to 2 Mo and 1 Si": 2, "Si to 3 Mo and 2 Si": 1, "Si to 1 Mo": 1}, "bonds_to_the_slab_Å": {"Si–Mo": "2.45 to 3.03", "Si–Si": "2.34 to 2.90"}, "to_the_nearest_other_copy_Å": "2.33 to 2.66", "contacts_of_bonding_length_between_copies": {"Si–Si": 25}, "mean_bader_charge_e": -0.03, "work_function_eV": 4.59, "largest_move_of_a_slab_atom_Å": 0.44, "the_last_copy_is_bonded": "Si to 2 Mo and 2 Si", "the_last_copy's_wavenumbers_cm-1": "143 270 331 510 692 2141", "structure_Å": "Si 0.82 2.46 2.32; H 1.36 2.36 3.73; Si 2.43 7.50 2.57; H 2.77 7.54 4.04; Si 5.05 6.53 0.92; H 5.79 6.15 2.17; Si -0.65 4.23 1.82; H -0.84 5.11 3.03; Si 3.62 0.84 2.01; H 3.45 1.72 3.23; Si 0.55 8.70 1.88; H -0.28 8.69 3.16; Si 4.25 8.79 1.62; H 5.02 9.13 2.88; Si 6.08 1.94 1.73; H 6.20 2.73 3.01; Si -2.02 7.78 1.57; H -2.06 7.06 2.88; Si 11.76 0.35 1.99; H 10.76 0.10 3.10; Si 8.18 4.54 0.96; H 7.69 5.24 2.19; Si 1.51 10.83 2.61; H 1.83 10.59 4.06; Si -2.18 10.50 2.54; H -1.84 10.17 3.98; Si 9.45 2.77 1.79; H 9.03 2.42 3.19; Si 7.73 0.14 1.68; H 8.50 0.32 2.96; Si 7.94 9.08 1.60; H 7.16 8.71 2.82; Si 1.93 5.37 1.62; H 1.94 4.36 2.77; Si 4.06 3.79 1.53; H 4.31 4.00 2.98"}}, {"copies": 19, "per_nm²": 14.0, "each_further_copy_eV": {"rev-vdW-DF2": 1.21, "r²SCAN+rVV10": 1.1, "optB88-vdW": 1.49, "RPBE": 1.57, "range": "0.47 eV, 35% of their mean size (0.39 eV without RPBE)", "signs": "agree"}, "mean_of_all_copies_eV": {"rev-vdW-DF2": -0.24, "r²SCAN+rVV10": -0.22, "optB88-vdW": -0.09, "RPBE": 0.12}, "in_rev-vdW-DF2": {"copies_by_their_bonds": {"Si to 1 Mo and 1 Si": 5, "Si to 2 Mo and 1 Si": 4, "Si to 2 Mo and 2 Si": 4, "Si to 1 Si": 3, "Si to 1 Mo": 2, "Si to 3 Mo and 2 Si": 1}, "bonds_to_the_slab_Å": {"Si–Mo": "2.42 to 3.05", "Si–Si": "2.32 to 2.92"}, "to_the_nearest_other_copy_Å": "2.31 to 2.53", "contacts_of_bonding_length_between_copies": {"Si–Si": 30}, "mean_bader_charge_e": -0.03, "work_function_eV": 4.46, "largest_move_of_a_slab_atom_Å": 0.55, "the_last_copy_is_bonded": "Si to 2 Mo and 2 Si", "the_last_copy's_wavenumbers_cm-1": "154 314 329 480 744 2161", "structure_Å": "Si 0.68 2.74 1.93; H 1.28 3.08 3.27; Si 2.40 7.79 2.59; H 2.71 7.68 4.06; Si 0.20 6.60 1.81; H -0.24 6.49 3.24; Si 5.08 6.60 0.94; H 5.88 6.20 2.15; Si -1.22 4.17 1.79; H -1.38 4.74 3.18; Si 3.56 0.84 1.98; H 3.26 1.76 3.15; Si 0.59 9.13 1.93; H -0.28 9.04 3.18; Si 4.28 8.84 1.57; H 4.99 9.20 2.86; Si 6.08 2.03 1.71; H 6.28 2.82 2.98; Si -2.19 8.08 1.70; H -2.27 7.30 2.98; Si 11.84 0.51 1.91; H 10.82 0.41 3.03; Si 8.20 4.51 0.99; H 7.65 5.12 2.24; Si 1.61 11.12 2.76; H 1.88 10.90 4.22; Si -2.24 10.55 2.58; H -2.01 10.34 4.06; Si 9.15 2.52 1.83; H 8.74 2.47 3.27; Si 7.75 0.12 1.64; H 8.61 0.33 2.86; Si 7.74 9.20 1.56; H 7.04 8.91 2.86; Si 2.33 5.52 1.75; H 2.30 4.86 3.09; Si 4.21 3.71 1.52; H 4.27 3.90 2.99"}}, {"copies": 20, "per_nm²": 14.8, "each_further_copy_eV": {"rev-vdW-DF2": 1.74, "r²SCAN+rVV10": 2.01, "optB88-vdW": 1.61, "RPBE": 2.2, "range": "0.59 eV, 31% of their mean size (0.40 eV without RPBE)", "signs": "agree"}, "mean_of_all_copies_eV": {"rev-vdW-DF2": -0.14, "r²SCAN+rVV10": -0.11, "optB88-vdW": 0.0, "RPBE": 0.23}, "in_rev-vdW-DF2": {"copies_by_their_bonds": {"Si to 1 Mo and 1 Si": 5, "no bond to the slab": 3, "Si to 1 Si": 3, "Si to 2 Mo and 2 Si": 3, "Si to 2 Mo and 1 Si": 3, "Si to 1 Mo": 2, "H to 1 Si; Si to 2 Mo and 2 Si": 1}, "bonds_to_the_slab_Å": {"H–Si": "1.67", "Si–Mo": "2.45 to 2.73", "Si–Si": "2.41 to 2.89"}, "to_the_nearest_other_copy_Å": "2.27 to 2.78", "contacts_of_bonding_length_between_copies": {"Si–Si": 30, "H–Si": 1}, "mean_bader_charge_e": -0.04, "work_function_eV": 4.48, "largest_move_of_a_slab_atom_Å": 0.52, "the_last_copy_is_bonded": "Si to 2 Mo and 2 Si", "the_last_copy's_wavenumbers_cm-1": "236 284 304 623 756 2110", "structure_Å": "Si 2.64 1.72 1.89; H 3.08 1.81 3.34; Si 3.87 6.62 1.72; H 4.19 5.67 2.92; Si 1.91 6.56 3.05; H 1.93 6.25 4.52; Si 0.31 8.20 2.45; H -0.72 8.11 3.55; Si 9.03 4.84 2.22; H 9.52 4.88 3.65; Si 0.54 0.58 1.84; H 0.88 -0.32 3.04; Si 6.13 2.02 1.46; H 5.96 2.02 2.94; Si 6.78 5.30 2.30; H 6.37 4.61 3.58; Si -2.30 7.73 1.62; H -2.55 6.91 2.85; Si 10.63 1.46 2.83; H 10.44 1.60 4.32; Si 6.00 7.50 2.50; H 5.64 7.82 3.93; Si -0.17 11.17 1.03; H -1.56 10.38 1.53; Si 1.20 10.28 2.69; H 1.08 10.86 4.07; Si 8.83 2.59 1.80; H 8.14 2.12 3.07; Si 5.85 10.80 1.75; H 5.52 9.80 2.86; Si 7.34 -0.89 1.86; H 7.75 0.16 2.88; Si 7.64 8.89 1.57; H 9.15 9.04 2.45; Si -0.12 5.92 1.63; H -0.80 5.58 2.91; Si 1.55 4.28 1.98; H 0.69 3.60 3.03; Si 3.87 3.91 1.65; H 4.50 3.71 2.99"}}], "denser_layers": "With 21 copies PET-MAD's relaxations left no such layer: a copy broke up (29 starts); a copy rose out of contact with the slab (3 starts). DFT didn't try that count. So the last row is where the search ended, and a real layer may saturate before or after it.", "lower_structures": ["In rev-vdW-DF2, with 20 in the cell, a start in which a copy broke up ended 2.47 eV a cell lower, so that layer is at best metastable."], "whether_the_methods_agree_on_further_copies": {"margin_eV": 0.05, "on_each_member's_sign": {"agree": 6, "disagree": 2}, "on_each_pair's_order": {"agree": 27, "disagree": 1}}, "run_times": ["a search for a fragment's layers with the learned potential PET-MAD (120 atoms): 2,748 s on 16 vCPUs (AMD EPYC).", "anneals by molecular dynamics, and relaxations with a learned potential, and not DFT, 8 runs (74 to 112 atoms): 84 to 164 s each on one shared H100.", "relaxations with a learned potential, and not DFT, 8 runs (74 to 112 atoms): 1 to 3 s each on one shared H100.", "rev-vdW-DF2 relaxation of a slab in our DFT code, 35 runs (72 to 112 atoms): 31 to 238 s each on 16 vCPUs (AMD EPYC).", "rev-vdW-DF2 single point on a slab in our DFT code, with a search for lower electronic states, 10 runs (72 to 112 atoms): 15 to 459 s each on 16 vCPUs (AMD EPYC).", "r²SCAN+rVV10 single point on a slab in our DFT code, with a search for lower electronic states, 9 runs (72 to 112 atoms): 108 to 236 s each on 16 vCPUs (AMD EPYC).", "optB88-vdW single point on a slab in our DFT code, with a search for lower electronic states, 9 runs (72 to 112 atoms): 43 to 81 s each on 16 vCPUs (AMD EPYC).", "RPBE single point on a slab in our DFT code, with a search for lower electronic states, 9 runs (72 to 112 atoms): 35 to 61 s each on 16 vCPUs (AMD EPYC).", "rev-vdW-DF2 force constants of an adsorbate by finite differences in our DFT code, 8 runs (74 to 112 atoms): 186 to 294 s each on 16 vCPUs (AMD EPYC)."]}